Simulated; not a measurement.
{"formula": "Ca3Au4Bi", "space_group": "R-3m", "property": "plasma frequency and Fermi velocity", "method": {"name": "r²SCAN", "program": "The DFT code and BoltzTraP2 26.3.1", "known_error": "In our tests on 28 metals, its plasma frequencies missed the measured ones by 13% in the median and were mostly too high, most of all in the magnets Fe and FeSn, at 1.7 and 2.6 times the measured."}, "notes": ["BoltzTraP2 interpolated the bands from 290 irreducible k-points. The sums over the Fermi surface are at 300 K, without spin–orbit coupling. The plasma frequency is Drude's, unscreened. All electrons are taken to have one mean free path λ, which isn't calculated. Correlations that make electrons heavier are left out."], "structure": {"cell": {"a": 5.058, "c": 25.499}, "sites": [["Ca", "3a", 0, 0, 0], ["Ca", "6c", 0, 0, 0.2434], ["Au", "6c", 0, 0, 0.1169], ["Au", "6c", 0, 0, 0.3661], ["Bi", "3b", 0, 0, 0.5]], "relaxed_in": "r²SCAN", "starting_structure": "a calculated one from the Alexandria database"}, "values": {"plasma_frequency_eV": 3.42, "rms_fermi_velocity_1e5_m_per_s": 5.18, "resistivity_times_mean_free_path_1e-16_ohm_m2": 23.1, "lowest_plasma_frequency_eV": 3.15, "highest_plasma_frequency_eV": 3.55, "resistivity_times_mean_free_path_along_best_axis_1e-16_ohm_m2": 21.4, "resistivity_times_mean_free_path_along_worst_axis_1e-16_ohm_m2": 27.3}, "ground_state": {"method": "r²SCAN", "program": "dft", "energy_above_hull_meV_per_atom": 95, "magnetic_order": "none"}, "notes_on_the_results": {"notes": ["The plasma frequency is 3.55 eV in the ab plane and 3.15 along c, with a root mean square of 3.42. On their own k-mesh, these sums have 0.39 states per eV and atom at the Fermi level.", "The resistivity times λ is 21.4 × 10⁻¹⁶ Ω m² in the ab plane and 27.3 along c, with a harmonic mean of 23.1."]}, "run_times": {"this_property": ["r²SCAN single point with band energies (8 atoms, 256 k-points, bands at 58 k-points): 19 s on 4 vCPUs (AMD EPYC).", "r²SCAN single point with band energies, 4 runs (8 atoms, 256 k-points): from 10 s (bands at 290 k-points) to 14 s (bands at 320 k-points) on 16 vCPUs (AMD EPYC), summing to 48 s.", "BoltzTraP2, band interpolation and Boltzmann transport, 3 runs (8 atoms, 5 bands): from 4 s (290 irreducible k-points) to 9 s (132 irreducible k-points) on 4 vCPUs (AMD EPYC), summing to 21 s.", "Together these used 15 vCPU-minutes."]}}